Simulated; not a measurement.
{"formula": "BiCo2BP2O10", "space_group": "P2_1/m", "property": "refractive index and optical absorption", "method": {"name": "r²SCAN+U by independent particles, moved to HSE06's gap, without excitons, local fields, phonons or spin–orbit coupling", "program": "dft", "known_error": "We have no test on magnets, and in our tests on 54 other crystals with direct gaps over 1.2 eV, it missed the refractive index measured below the gap by 3% on average."}, "notes": ["In a magnet one shift for all transitions is crude, and those within an ion's own shell, which colour many such crystals, are missing. If p, d or f levels of Bi form a band edge, spin–orbit coupling mixes them, which can brighten a weak or forbidden transition, though not one that parity forbids, and can shrink the spread between polarisations.", "Spin–orbit coupling, which is left out, narrows the band gap by an estimated 0.20 eV, and may move the onsets by as much.", "The onsets share the error of HSE06's gap. In our tests on 44 magnetic insulators of 3d metals, HSE06 missed the measured gap, mostly an edge of absorption, by 0.7 eV on average, and was usually too wide.", "The remaining notes are on the crystal's structure and ground state.", "In our tests on oxides, the gap in r²SCAN with a U missed measured ones by 0.5 eV on average, and was about as often too wide as too narrow.", "With spin–orbit coupling a gap in r²SCAN+U is usually too narrow, so it needn't be nearer the real one than the gap without.", "r²SCAN+U can choose the wrong magnetic order, or give one to a crystal that really has none."], "caution": "The crystal's structure or ground state is in some doubt; see the notes after the results.", "structure": {"cell": {"a": 5.064, "b": 11.292, "c": 6.441, "beta": 108.2}, "sites": [["Bi", "2e", 0.2478, 0.25, 0.0612], ["Co", "4f", 0.1453, 0.605, 0.6603], ["B", "2e", 0.4327, 0.25, 0.5145], ["P", "4f", 0.299, 0.5638, 0.214], ["O", "2e", 0.1438, 0.25, 0.3596], ["O", "2e", 0.6216, 0.25, 0.3859], ["O", "4f", 0.0959, 0.5465, 0.346], ["O", "4f", 0.145, 0.6245, 0.9954], ["O", "4f", 0.4323, 0.0524, 0.1788], ["O", "4f", 0.4569, 0.1441, 0.6554]], "relaxed_in": "r²SCAN+U (U = 2.3 eV on Co)", "starting_structure": "a measured one from the Crystallography Open Database"}, "values": {"refractive_index_at_long_wavelengths": 1.84, "electronic_permittivity": 3.38, "refractive_index_at_589_nm": 1.86, "refractive_index_at_589_nm_by_polarisation": {"at 17° from c": 1.85, "along b": 1.87, "at 35° from a": 1.87}, "birefringence_at_long_wavelengths": 0.017, "birefringence_at_589_nm": 0.02, "abbe_number": 48, "onset_of_direct_absorption_at_1_per_μm_eV": 4.98, "onset_above_band_gap_eV": 0.06, "onset_of_direct_absorption_at_10_per_μm_eV": 6.28, "direct_absorption_at_589_nm_per_μm": 0, "efficiency_of_an_ideal_solar_cell_0.5_μm_thick_by_direct_absorption_percent": 0.0}, "ground_state": {"method": "r²SCAN+U", "program": "dft", "energy_above_hull_meV_per_atom": 0, "magnetic_order": "antiferromagnetic"}, "notes_on_the_results": {"notes": ["Every transition is moved up by 1.09 eV, which makes the least direct gap 4.94 eV, as in HSE06. That is also its band gap, to within 0.02 eV.", "The transition across r²SCAN+U's least direct gap is weak: its Kane energy 2|p|²/m is 0.01 eV, as a mean over polarisations. That is summed over the 4 transitions within about 0.03 eV of the lowest. The first transition at that point whose mean Kane energy is 1 eV or more lies 2.30 eV higher.", "Some polarisation reaches 1 per μm at 4.95 eV, and each has done so by 5.45 eV. But they don't all reach it at once until 5.64 eV.", "Up to 12 eV, the mean ε₂, smoothed, has a peak of 3.9 at 8.4 eV.", "The remaining notes are on the crystal's structure and ground state.", "The ground state's band edges weren't searched for again with spin–orbit coupling, so its gap with that may be too wide."]}, "run_times": {"this_property": ["HSE06 single point with band energies (64 atoms, 12 k-points, bands at 1 k-point, spin-polarised): 1.8 min on 32 vCPUs (AMD EPYC).", "r²SCAN+U single point with independent-particle optics, 2 runs (64 atoms, 60 k-points, spin-polarised): 2.2 min (1 k-point for the optics, 140 empty bands) and 45 min (203 empty bands) on 16 vCPUs (AMD EPYC).", "Together these used 14 vCPU-hours."]}}